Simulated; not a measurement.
{"formula": "La5Tc2O12", "space_group": "C2/m", "property": "effective masses", "method": {"name": "r²SCAN without spin–orbit coupling or phonons, as the bare bands' conductivity masses, averaged over each edge's carriers at 300 K", "program": "The DFT code and BoltzTraP2 26.3.1"}, "notes": ["A carrier's mass is the harmonic mean over directions.", "The distance to the next band is the least at one k-point, among the states within 0.1 eV of the edge.", "The masses are averaged over magnetic domains.", "The moments are held in their order, which a real crystal may have lost at 300 K. Another order, even of nearly the same energy, can halve or double a heavy mass.", "Values are capped at 50 mₑ. A heavier mass is only rough, and the interpolation's noise can make it far too light.", "The remaining notes are on the crystal's structure and ground state.", "r²SCAN can choose the wrong magnetic order, or give one to a crystal that really has none."], "caution": "Some of these results are doubtful; see the notes after them.", "values": {"electron_mass_mₑ": 15, "electron_masses_by_direction_mₑ": {"along a": 10, "along b": 11, "normal to the ab plane": "over 50"}, "electron_density_of_states_mass_mₑ": 7.3, "effective_density_of_conduction_states_at_300_K_per_cm3": 4.9e+20, "distance_to_the_next_conduction_band_of_its_spin_eV": 0.96, "hole_mass_mₑ": 21, "hole_masses_by_direction_mₑ": {"at 2° from a": 9.5, "along b": 41, "at 2° from the normal to the ab plane": "over 50"}, "hole_density_of_states_mass_mₑ": 13, "effective_density_of_valence_states_at_300_K_per_cm3": 1.1e+21, "distance_to_the_next_valence_band_of_its_spin_eV": 0.01}, "structure": {"cell": {"a": 13.032, "b": 5.869, "c": 7.917, "beta": 107.72}, "sites": [["La", "2a", 0, 0, 0], ["La", "4i", 0.3097, 0, 0.1458], ["La", "4i", 0.3127, 0, 0.6674], ["Tc", "4h", 0, 0.2219, 0.5], ["O", "4i", 0.001, 0, 0.6897], ["O", "4i", 0.4995, 0, 0.3377], ["O", "8j", 0.156, 0.2504, 0.0787], ["O", "8j", 0.1565, 0.2479, 0.5767]], "relaxed_in": "r²SCAN", "starting_structure": "a calculated one from the Open Quantum Materials Database"}, "ground_state": {"method": "r²SCAN", "program": "dft", "energy_above_hull_meV_per_atom": 0, "magnetic_order": "antiferromagnetic"}, "notes_on_the_results": {"notes": ["Electrons: 10.2 mₑ along a, 10.6 along b and 92 normal to the ab plane, with a harmonic mean of 14.8. Their density-of-states mass, with all bands and valleys, is 7.27 mₑ. At the edge's own wavevector, the next band of its spin lies 1.05 eV higher. Among the states within 0.1 eV of the edge, that vertical distance falls to about 0.96 eV.", "Holes: 9.47 mₑ at 2° from a, 41.0 along b and 72 at 2° from the normal to the ab plane, with a harmonic mean of 20.9. Their density-of-states mass, with all bands and valleys, is 12.5 mₑ. At the edge's own wavevector, the next band of its spin lies 0.10 eV lower. Among the states within 0.1 eV of the edge, that vertical distance falls to about 0.01 eV.", "The gap of these bands, 0.23 eV, is well under HSE06's, 0.57, but HSE06 can overstate the gaps of such compounds, so either may be the nearer.", "The real crystal may be a metal, without these band edges.", "The magnetic cell is twice as large as the crystal's primitive cell. That folds the bands, so the next band can be the same one, brought from another wavevector.", "The remaining notes are on the crystal's structure and ground state.", "Without a U, the gap in r²SCAN of a compound with moments on an open d shell can be several times too narrow."], "on_the_method": {"known_error": "We have no test on magnets or on bands as narrow as its electrons' and holes', whose masses depend strongly on the functional, and whose real carriers often hop as small polarons."}}, "run_times": {"this_property": ["r²SCAN single point with band energies, 4 runs (38 atoms, 72 k-points, spin-polarised): from 41 s (bands at 56 k-points) to 5.0 min (bands at 262 k-points) on 16 vCPUs, summing to 11 min.", "BoltzTraP2, band interpolation and Boltzmann transport (38 atoms, 8 bands, 282 irreducible k-points): 4 s on 4 vCPUs (AMD EPYC).", "Together these used 3.0 vCPU-hours."]}}